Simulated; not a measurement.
{"formula": "HfNi12Al3", "space_group": "P4/mmm", "property": "relaxed structure and formation energy", "method": {"name": "r²SCAN", "program": "dft", "known_error": "On magnetic metals in our tests, it missed measured formation enthalpies by 0.08 eV per atom and volumes by 2% on average. Its competing phases and elements may have used any of our builds. Put on one zero, their energies agreed within 0.13 meV per atom in nine of ten, but about one magnetic run in fifty ended in another state."}, "notes": ["A learned potential took the relaxation's first steps, and DFT finished it. No distortion of lower symmetry was looked for, except any that an order of spins or orbitals brings, so the crystal may be unstable against one.", "The values with spin–orbit coupling rest on a further run, with no atom moved and the spins started along c. All the others leave it out.", "The hull is built from a list of measured and predicted phases of these elements, in the same method. Most of those were relaxed by a learned potential and then loosely by DFT, which in a few left the potential's cell as it was.", "In our tests the cohesive energies of 22 transition metals missed by 0.4 eV per atom on average, and a compound carries its elements' errors in proportion.", "The states at the Fermi level are averaged over about 0.1 eV.", "A label such as Ni1 counts that element's sites, in the structure's order.", "The formation energy is relative to hcp Hf, ferromagnetic fcc Ni and fcc Al.", "Our list of phases has no other structure of this formula, so none was compared.", "The relaxed crystal is itself among the listed phases, one from the Materials Project.", "r²SCAN can give a metal moments that are too large, or that the real one lacks, and can choose the wrong order."], "caution": "Some of these results are doubtful; see the notes after them.", "structure": {"cell": {"a": 3.589, "c": 14.118}, "sites": [["Hf", "1a", 0, 0, 0], ["Ni", "1c", 0.5, 0.5, 0], ["Ni", "1d", 0.5, 0.5, 0.5], ["Ni", "2h", 0.5, 0.5, 0.2559], ["Ni", "4i", 0, 0.5, 0.1347], ["Ni", "4i", 0, 0.5, 0.3776], ["Al", "1b", 0, 0, 0.5], ["Al", "2g", 0, 0, 0.2565]], "relaxed_in": "r²SCAN", "before_relaxation": {"source": "a calculated one from the Materials Project", "space_group": "P4/mmm", "cell": {"a": 3.621, "c": 14.273}, "sites": [["Hf", "1a", 0, 0, 0], ["Ni", "1c", 0.5, 0.5, 0], ["Ni", "1d", 0.5, 0.5, 0.5], ["Ni", "2h", 0.5, 0.5, 0.255], ["Ni", "4i", 0, 0.5, 0.1332], ["Ni", "4i", 0, 0.5, 0.3769], ["Al", "1b", 0, 0, 0.5], ["Al", "2g", 0, 0, 0.2552]]}}, "values": {"formation_energy_eV_per_atom": -0.436, "energy_above_hull_meV_per_atom": 7, "cohesive_energy_eV_per_atom": 5.0, "band_gap_eV": 0.0, "states_at_fermi_level_per_eV_per_atom": 0.55, "unenhanced_sommerfeld_coefficient_mJ_per_K2_per_mol_of_atoms": 1.31, "density_g_per_cm3": 8.8, "volume_Å3_per_atom": 11.37, "magnetic_order": "ferromagnetic", "kind_of_order_is_decided_in_this_method": false, "net_moment_μB_per_formula_unit": 2.47, "formation_energy_with_spin_orbit_eV_per_atom": -0.437, "band_gap_with_spin_orbit_eV": 0.0, "states_at_fermi_level_with_spin_orbit_per_eV_per_atom": 0.55, "dimensions_of_bonding": 3, "is_polar": false, "nearest_neighbours_Å": {"Ni–Al": 2.48, "Ni–Ni": 2.48, "Hf–Ni": 2.54}, "neighbours": {"Hf": "12 Ni (4 at 2.54 and 8 at 2.61 Å) [cuboctahedron]", "Ni1": "4 Hf at 2.54 Å and 8 Ni at 2.61 Å [cuboctahedron]", "Ni2 and Ni3": "8 Ni at 2.48 to 2.49 Å and 4 Al at 2.54 Å [cuboctahedron]", "Ni4": "8 Ni (2 at 2.48, 4 at 2.54 and 2 at 2.61 Å), 2 Al at 2.49 Å and 2 Hf at 2.61 Å [cuboctahedron]", "Ni5": "4 Al (2 at 2.48 and 2 at 2.49 Å) and 8 Ni (2 at 2.48, 2 at 2.49 and 4 at 2.54 Å) [cuboctahedron]", "Al1 and Al2": "12 Ni at 2.48 to 2.54 Å [cuboctahedron]"}, "shortest_distances_of_other_pairs_Å": {"Al–Al": 3.44, "Hf–Hf": 3.59, "Hf–Al": 3.62}, "lowest_mixture_of_other_formulas": [{"formula": "Ni3Al", "space_group": "Pm-3m", "share_of_atoms": 0.75, "formation_energy_eV_per_atom": -0.424, "structure_is_from": "the Materials Project"}, {"formula": "HfNi3", "space_group": "P6_3/mmc", "share_of_atoms": 0.25, "formation_energy_eV_per_atom": -0.501}], "energy_above_that_mixture_meV_per_atom": 7}, "notes_on_the_results": {"notes": ["The magnetic order is undecided, since the lowest states are too close to rank with confidence."]}, "run_times": {"relaxation_and_ground_state": ["The learned potential PET-OMat, first guess at the structure, which DFT may not use (16 atoms): 8 s on 4 vCPUs (AMD EPYC).", "r²SCAN single point, 9 runs (16 atoms): from 24 s (256 k-points, light settings) to 54 s (256 k-points, spin-polarised, light settings) on 4 vCPUs, summing to 6.2 min.", "r²SCAN single point, 6 runs: from 11 s (16 atoms, 1,352 k-points) to 61 s (32 atoms, 676 k-points, spin-polarised) on 16 vCPUs (AMD EPYC), summing to 2.5 min.", "r²SCAN relaxation, 2 runs (16 atoms, 5 steps): 15 s (256 k-points, spin-polarised) and 18 s (1,352 k-points) on 16 vCPUs (AMD EPYC).", "r²SCAN single point with band energies (16 atoms, 1,352 k-points, bands at 141 k-points, spin-polarised): 41 s on 16 vCPUs (AMD EPYC).", "r²SCAN single point with density of states (16 atoms, 98 k-points, 784-point k-mesh for the density of states, spin-polarised): 14 s on 16 vCPUs (AMD EPYC).", "r²SCAN+SOC single point with density of states (16 atoms, 98 k-points, 784-point k-mesh for the density of states): 61 s on 16 vCPUs (AMD EPYC).", "Together these used 1.7 vCPU-hours."]}}